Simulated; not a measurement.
{"formula": "RbPbSb", "space_group": "Pnma", "property": "relaxed structure and formation energy", "method": {"name": "r²SCAN+rVV10", "program": "dft"}, "notes": ["The values with spin–orbit coupling rest on a further run, with no atom moved. All the others leave it out.", "The hull is built from a list of measured and predicted phases of these elements, in the same method. Most of those were relaxed by a learned potential and then loosely by DFT, which in a few left the potential's cell as it was.", "Without spin–orbit coupling, which lowers free atoms of Tl, Pb, Bi and Po, the cohesive energy is too high.", "The formation energy is relative to bcc Rb, fcc Pb and rhombohedral Sb.", "Its two gaps alone don't show whether spin–orbit coupling has inverted the bands.", "Without spin–orbit coupling, the gap in r²SCAN+rVV10 of a compound of Pb, Bi or Po can be far wider than the real one, as it is in PbTe and Bi₂Te₃.", "With spin–orbit coupling a gap in r²SCAN+rVV10 is usually too narrow, unless the bands are inverted, so it needn't be nearer the real one than the gap without."], "caution": "Some of these results are doubtful; see the notes after them.", "values": {"formation_energy_eV_per_atom": -0.416, "energy_above_hull_meV_per_atom": 0, "cohesive_energy_eV_per_atom": 2.66, "band_gap_eV": 0.35, "gap_is_direct": false, "least_direct_gap_eV": 0.55, "density_g_per_cm3": 5.97, "volume_Å3_per_atom": 38.44, "magnetic_order": "none", "formation_energy_with_spin_orbit_eV_per_atom": -0.408, "band_gap_with_spin_orbit_eV": 0.19, "least_direct_gap_with_spin_orbit_eV": 0.34, "dimensions_of_bonding": 3, "is_polar": false, "nearest_neighbours_Å": {"Pb–Sb": 3.07, "Rb–Sb": 3.73}, "neighbours": {"Rb": "5 Sb (2 at 3.73, 2 at 3.80 and 1 at 3.91 Å) and 5 Pb (2 at 3.89, 2 at 3.95 and 1 at 4.31 Å) [1 more Pb at 4.45 Å]", "Pb": "3 Sb (2 at 3.07 and 1 at 3.08 Å), 2 Pb at 3.84 Å and 5 Rb (2 at 3.89, 2 at 3.95 and 1 at 4.31 Å) [1 more Sb at 3.96 Å]", "Sb": "3 Pb (2 at 3.07 and 1 at 3.08 Å) and 5 Rb (2 at 3.73, 2 at 3.80 and 1 at 3.91 Å)"}, "lowest_mixture_of_other_formulas": [{"formula": "RbSb", "space_group": "P2_1/c", "share_of_atoms": 0.667, "formation_energy_eV_per_atom": -0.569, "structure_is_from": "the Materials Project"}, {"formula": "Pb", "share_of_atoms": 0.333}], "energy_above_that_mixture_meV_per_atom": -37}, "structure": {"cell": {"a": 8.597, "b": 4.786, "c": 11.212}, "sites": [["Rb", "4c", 0.0197, 0.25, 0.1871], ["Pb", "4c", 0.148, 0.25, 0.5713], ["Sb", "4c", 0.2904, 0.25, 0.9068]], "relaxed_in": "r²SCAN+rVV10", "before_relaxation": {"source": "a calculated one from the Alexandria database", "space_group": "Pnma", "cell": {"a": 8.844, "b": 5.129, "c": 10.538}, "sites": [["Rb", "4c", 0.0121, 0.25, 0.1807], ["Pb", "4c", 0.1462, 0.25, 0.5689], ["Sb", "4c", 0.2952, 0.25, 0.899]]}}, "notes_on_the_results": {"notes": ["DFT reaches this structure both by itself and after a learned potential has taken the relaxation's first steps. No distortion of lower symmetry was looked for, except any that an order of spins or orbitals brings, so the crystal may be unstable against one.", "With a gap as narrow as this crystal's, r²SCAN+rVV10 can put the wrong valley lowest, as it does in Ge.", "Another structure of this formula, one from our own calculations in space group P6_3mc, lies 3 meV per atom above the crystal, which counts as a tie, and its volume is about 3% larger.", "No moments survive from a start with parallel spins.", "The band gap is indirect, from a point near k = (0, 0.22, 0) to a point near k = (0.4, 0, 0). The least direct gap lies at Γ. Here k is in the reciprocal axes of the conventional cell."], "on_the_method": {"known_error": "On compounds with a large volume per atom in our tests, it missed measured formation enthalpies by 0.06 eV per atom and volumes by 1.7% on average. Its competing phases and elements may have used any of our builds. Put on one zero, their energies agreed within 0.13 meV per atom in nine of ten, but about one magnetic run in fifty ended in another state."}}, "run_times": {"relaxation_and_ground_state": ["The learned potential PET-MAD, first guess at the structure, which DFT may not use (12 atoms): 19 s on 4 vCPUs (AMD EPYC).", "r²SCAN+rVV10 single point, 5 runs (12 atoms): from 13 s (36 k-points, light settings) to 23 s (24 k-points, spin-polarised) on 4 vCPUs (Intel Xeon), summing to 97 s.", "r²SCAN+rVV10 relaxation, 5 runs (12 atoms): from 6 s (24 k-points, 2 steps) to 18 s (40 k-points, 9 steps) on 16 vCPUs (Intel Xeon), summing to 59 s.", "r²SCAN+rVV10 single point with band energies, 2 runs (12 atoms, 60 k-points): 13 s (bands at 30 k-points) and 28 s (bands at 92 k-points) on 16 vCPUs (Intel Xeon).", "r²SCAN+rVV10 single point with band energies (12 atoms, 60 k-points, bands at 7 k-points): 27 s on 4 vCPUs (Intel Xeon).", "r²SCAN+rVV10+SOC single point with band energies, 2 runs (12 atoms, 36 k-points): 19 s (with a search for the band edges over many further k-points) and 22 s (bands at 15 k-points) on 16 vCPUs (Intel Xeon).", "Together these used 47 vCPU-minutes."]}}